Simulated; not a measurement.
{"formula": "K3MnCl7", "space_group": "P4/mbm", "property": "magnetic ordering temperature, exchange couplings and magnons", "method": {"name": "r²SCAN+U+rVV10 (U = 1.7 eV on Mn) fit to collinear orders' energies, with a classical Monte Carlo", "program": "The DFT code and UppASD 6.0.2", "known_error": "On oxides and fluorides with a U it was mostly too low, and came within a quarter of the measured ordering temperature for 7 of 9 in our first test but only 1 of 11 in a second, where it gave 0.1 to 2 times the measured one, and it was far too high for a ferromagnetic iodide."}, "notes": ["The couplings are from the energies of collinear orders, with the relaxed crystal held. 13 runs were made, in cells of up to 44 atoms. The k-meshes have 8 to 16 points.", "The magnons are from linear spin-wave theory without anisotropy.", "The Curie–Weiss temperature is much rougher than an ordering temperature, and can have the wrong sign where couplings compete.", "A coupling's neighbours are the number of such pairs that an atom of its first site has, on average.", "With the same couplings, quantum spins S would have mean-field and Curie–Weiss temperatures (S + 1)/S times as large as these classical ones.", "With a U the couplings and magnons may still be too strong. Classical spins order too low, which can hide that in the temperature.", "The remaining notes are on the crystal's structure and ground state.", "In our tests on five chlorides and bromides, the gap in r²SCAN with a U was up to 1.5 eV too narrow.", "r²SCAN+U+rVV10 can choose the wrong magnetic order, or give one to a crystal that really has none."], "caution": "Some of these results are doubtful; see the notes after them.", "structure": {"cell": {"a": 9.383, "c": 6.621}, "sites": [["K", "2a", 0, 0, 0], ["K", "4h", 0.1744, 0.6744, 0.5], ["Mn", "2d", 0, 0.5, 0], ["Cl", "2b", 0, 0, 0.5], ["Cl", "4g", 0.1713, 0.6713, 0], ["Cl", "8k", 0.3804, 0.8804, 0.2473]], "relaxed_in": "r²SCAN+U+rVV10 (U = 1.7 eV on Mn)", "starting_structure": "a calculated one from the Alexandria database"}, "values": {"neel_temperature_K": 38, "mean_field_temperature_K": 56, "curie_weiss_temperature_K": 42, "model_keeps_the_order": true, "magnon_bandwidth_meV": 18, "fastest_magnon_speed_km_per_s": 2.3, "slowest_magnon_speed_km_per_s": 1.2, "mean_spins_with_what_they_induce_μB": {"Mn": 3.0}, "chief_couplings": [{"pair": "Mn–Mn", "distance_Å": 6.63, "neighbours": 4, "spins": "parallel", "J_meV": 3.16}, {"pair": "Mn–Mn", "distance_Å": 6.63, "neighbours": 2, "spins": "opposed", "J_meV": -0.92}]}, "ground_state": {"method": "r²SCAN+U+rVV10", "program": "dft", "energy_above_hull_meV_per_atom": 57, "magnetic_order": "antiferromagnetic"}, "notes_on_the_results": {"notes": ["They are fitted to E = −Σ J e·e over pairs of unit vectors, so a positive J favours parallel spins. There are 4 couplings, out to 9.4 Å, which take in those of longer bonds. Of the couplings, 2 are too small to tell from none, and taken as none. The fit misses the energies by 0.28 meV per spin, where those energies span 14 meV per spin. So large a misfit could hide weak couplings that matter, so the results are rough.", "All of one atom's couplings add up to: Mn +14.5 meV. In such a sum each counts as positive where it favours this order. In the model, parallel spins lie 1.8 meV per spin above this order, with the structure held.", "In the model this order is stable against every small turn, so no spiral, canting or other order lies lower."]}, "run_times": {"this_property": ["r²SCAN+U+rVV10 single point, 11 runs (44 atoms, spin-polarised): from 14 s to 36 s (both of those: 8 k-points) on 16 vCPUs (Intel Xeon), summing to 4.2 min.", "r²SCAN+U+rVV10 single point, 2 runs (22 atoms, 16 k-points, spin-polarised): 44 to 46 s each on 4 vCPUs (Intel Xeon).", "UppASD, classical Heisenberg Monte Carlo temperature scan with the model's ground state and spin waves (4 spins and 12 couplings per cell, supercells of some thousands of spins): 13 s on 16 vCPUs (Intel Xeon).", "Together these used 77 vCPU-minutes."]}}